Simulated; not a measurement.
{"formula": "LaMn4Al8", "space_group": "I4/mmm", "property": "surface energy and work function", "of": {"face": "(1 0 1)", "terminations": ["LaMn2Al2, with Al at 1.22 Å beneath it as cut", "Al, with Al at 0.32 Å and Mn2Al2 at 1.01 Å beneath it as cut"]}, "method": {"name": "r²SCAN on a slab", "program": "dft", "known_error": "In our r²SCAN tests on four faces of Fe and Ni, work functions were 0.25 to 1.0 eV too low, and Fe's mean surface energy matched measurement; other magnets' are untested."}, "notes": ["The slab was started in the crystal's magnetic order, and no other was tried at the face.", "The surface stress is rough: in our test on one face of a metal, it went from 0.8 to 1.9 N/m with the mesh and the thickness.", "The moments are sizes, for each element's outermost atoms, however deep those lie. Each is within a sphere whose radius is about 0.4 of its atom's shortest bond, so a change in that bond at the face changes the value by that alone.", "The cut breaks 21.2 Al–Al (2.79 to 3.24 Å), 17.0 Mn–Al (2.61 to 2.74 Å), 10.6 La–Al (3.13 to 3.29 Å), 4.2 La–Mn (3.45 Å) and 4.2 Mn–Mn (2.57 Å) bonds per nm², for the two new faces together.", "The slab's two sides differ, so its energy and stress are their means, and any pair of numbers is in the order of the terminations.", "The slab is bare and stoichiometric. A learned potential (PET-OMat) chose its cut and starting positions, from which r²SCAN relaxed it, with its middle held. A reconstruction may have been missed, and no other thickness was tried.", "The remaining notes are on the crystal's structure and ground state.", "A non-collinear magnetic order, of which none was calculated, may be lower.", "r²SCAN can give a metal moments that are too large, or that the real one lacks, and can choose the wrong order."], "caution": "The crystal's structure or ground state is in some doubt; see the notes after the results.", "values": {"mean_surface_energy_J_per_m2": 1.51, "work_function_eV": [3.51, 4.4], "mean_tensile_surface_stress_averaged_over_directions_N_per_m": 0.4, "outer_atoms_move_out_from_slab_middle_A": [{"La": 0.09, "Al": -0.1, "Mn": 0.07}, {"Al": -0.13}], "moment_within_spheres_of_topmost_atoms_μB": [{"Mn": 3.95}, {"Mn": 3.34}], "their_moment_within_spheres_in_the_crystal_μB": [{"Mn": 2.96}, {"Mn": 2.96}]}, "structure": {"cell": {"a": 9.047, "c": 5.142}, "sites": [["La", "2a", 0, 0, 0], ["Mn", "8f", 0.25, 0.25, 0.25], ["Al", "8i", 0.3462, 0, 0], ["Al", "8j", 0.2736, 0.5, 0]], "relaxed_in": "r²SCAN", "starting_structure": "a calculated one from the Materials Project", "slab": {"atoms": 78, "thickness_A": 13.4, "surface_cell": {"a": 9.05, "b": 10.41, "gamma": 90.0}}}, "ground_state": {"method": "r²SCAN", "program": "dft", "energy_above_hull_meV_per_atom": 17, "magnetic_order": "antiferromagnetic"}, "notes_on_the_results": {"notes": ["Another cut of this face gives 1.47 J/m², as the mean of its two sides.", "The remaining notes are on the crystal's structure and ground state.", "Against the structure on which the magnetic orders were first compared, the lowest one's relaxation strains the crystal by up to 1.7% and shifts atoms by up to 0.04 Å."]}, "run_times": {"this_property": ["The learned potential PET-OMat, first guess at the structure, which DFT may not use (26 atoms): 9 s on 4 vCPUs (AMD EPYC).", "The learned potential PET-OMat, screening and relaxations of candidate slabs, 4 runs: from 53 s (at most 96 atoms, 1 face) to 2.8 min (at most 191 atoms, 6 faces) on 16 vCPUs, summing to 5.9 min.", "r²SCAN relaxation in a fixed cell, 4 runs (spin-polarised, cell with vacuum, 5 steps): from 87 s (52 atoms, 24 k-points) to 5.6 min (78 atoms, 16 k-points) on 16 vCPUs (AMD EPYC), summing to 12 min.", "r²SCAN single point, 6 runs (spin-polarised): from 54 s (26 atoms, 528 k-points) to 4.2 min (78 atoms, 36 k-points, cell with vacuum) on 16 vCPUs (AMD EPYC), summing to 11 min.", "r²SCAN single point (78 atoms, 36 k-points, spin-polarised, cell with vacuum): 3.7 min on 32 vCPUs (AMD EPYC).", "Together these used 9.9 vCPU-hours.", "These runs were for 4 cuts of its faces together."]}}